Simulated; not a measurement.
{"formula": "PmPuO4", "space_group": "R-3m", "property": "band gap", "method": {"name": "HSE06, without phonons or spin–orbit coupling", "program": "our DFT code", "known_error": "We have no test on such magnets, and in our tests on four magnetic dioxides of actinides HSE06 missed the measured gap by 0.3 eV on average."}, "notes": ["The least direct gap is taken within one spin.", "HSE06's band edges were sought on its k-mesh, at points where the ground state's bands lie at or near their edges, and where its own levels pointed to a narrower gap. So a place that symmetry doesn't fix is usually taken from those bands, and is only rough.", "Real 4f levels can lie within the gap, and absorb light below it.", "Spin–orbit coupling, which is left out, splits a partly filled f shell, and may change this gap markedly.", "Coordinates of k are in the reciprocal axes of the conventional cell.", "The remaining notes are on the crystal's structure and ground state.", "Pm is calculated as trivalent, with its 4f electrons held in the core, so their moment and levels are left out. Its PAW file is pslibrary's, regenerated with an added f projector that was set by agreement with VASP.", "A partly filled 5f shell has several states in r²SCAN, and a calculation can end in one that is up to 0.1 eV per atom above the lowest, with another gap and another ranking of the magnetic orders.", "r²SCAN puts the filled 5f levels of plutonium too high and the empty ones too low, so the real gap may be much wider than r²SCAN's, as it was by 1.5 to 2 eV in our tests of three dioxides.", "The ground state's values with spin–orbit coupling are our DFT code's without it, plus the changes that VASP finds in r²SCAN, since our DFT code can't add it with our PAW files that hold 4f electrons in the core.", "r²SCAN can choose the wrong magnetic order, or give one to a crystal that really has none."], "caution": "The crystal's structure or ground state is in some doubt; see the notes after the results.", "values": {"band_gap_eV": 2.57, "gap_type": "indirect", "valence_top_at": "Γ", "conduction_bottom_at": "near k = (0, 0.46, 0.51)", "least_direct_gap_eV": 2.8, "least_direct_gap_at": "zone-boundary point k = (0, 0.5, 1)", "band_gap_with_spin_orbit_eV": null}, "structure": {"cell": {"a": 3.876, "c": 18.28}, "sites": [["Pm", "3a", 0, 0, 0], ["Pu", "3b", 0, 0, 0.5], ["O", "6c", 0, 0, 0.1337], ["O", "6c", 0, 0, 0.384]], "relaxed_in": "r²SCAN", "starting_structure": "a calculated one from the Alexandria database"}, "ground_state": {"method": "r²SCAN", "program": "our DFT code", "energy_above_hull_meV_per_atom": 0, "band_gap_eV": 1.15, "band_gap_with_spin_orbit_eV": 0.97, "magnetic_order_without_4f_moments": "ferromagnetic"}, "notes_on_the_results": {"notes": ["Both edges belong to the majority spin.", "HSE06 with spin–orbit coupling isn't set up here for magnets. The change that the coupling makes in VASP's r²SCAN would leave a gap of 2.39 eV, but what it does to this partly filled shell there needn't hold in HSE06.", "The remaining notes are on the crystal's structure and ground state.", "The ground state's moments on plutonium are the spins alone, without the orbital moments that spin–orbit coupling brings. The real moments on plutonium, and their order, may be quite different, or they may vanish.", "The ground state's band edges weren't searched for again with spin–orbit coupling, so its gap with that may be too wide."]}, "run_times": {"this_property": ["Our DFT code, HSE06 single point with band energies, 2 runs (6 atoms, 108 k-points, bands at 4 k-points, spin-polarised): 74 to 80 s each on 16 vCPUs (Intel Xeon).", "Our DFT code, PBEsol+U single point, 2 runs (6 atoms, 32 k-points, spin-polarised): 5 to 7 s each on 4 vCPUs (Intel Xeon).", "Our DFT code, PBEsol+U search for the lowest filling of the orbitals (6 atoms, 32 k-points, spin-polarised, light settings): 31 s on 4 vCPUs (Intel Xeon).", "Together these used 44 vCPU-minutes."]}}